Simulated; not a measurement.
{"formula": "Ba(NH3)2(BH4)2", "space_group": "Pnc2", "property": "point defect", "of": {"defect": "N vacancy"}, "method": {"name": "r²SCAN+rVV10 supercell at one k-point, searched from several starting structures in PBEsol, corrected for its size, and set against HSE06's band edges", "program": "VASP 6.6.1, with our DFT code for the band edges and the permittivity, and pydefect 0.10.1 for the correction", "known_error": "Seven anion vacancies' levels were 0.6 eV from measured ones on average; formation energies were 0.5 eV off for Schottky and Frenkel pairs, nearly all in halides, and a like calculation of neutral oxygen vacancies was 0.8 eV off."}, "notes": ["Charges from +3 to −1 were calculated, in a supercell of 76 atoms whose images lie 9.4 Å apart. There, at one mean-value k-point, away from Γ, VASP relaxed 17 defect structures with PBEsol, and then, with r²SCAN+rVV10, the best at each charge that the defect held. A relaxation stops, often at its first step in the second functional, once it is predicted to gain under 4 meV more in the first or 8 meV in the second, and that gain is counted. One that runs out of steps may have up to 50 meV left. The size correction (after Kumagai and Oba) uses a static permittivity of 4.2 to 6.1 by axis.", "Only the nearest neighbours are listed, so longer bonds may be left out.", "The remaining notes are on the crystal's structure and ground state.", "The gap in r²SCAN+rVV10 is typically 20 to 30% too narrow, by our tests."], "caution": "Some of these results are doubtful; see the notes after them.", "values": {"stable_charges": null, "transition_levels": null, "formation_energy_with_fermi_level_at_valence_band_top_eV": null, "formation_energy_with_fermi_level_in_mid_gap_eV": null}, "structure": {"cell": {"a": 6.652, "b": 6.598, "c": 8.256}, "sites": [["Ba", "2a", 0, 0, 0.0142], ["B", "4c", 0.2265, 0.2538, 0.2597], ["N", "4c", 0.3136, 0.6999, 0.0123], ["H", "4c", 0.1187, 0.1458, 0.6699], ["H", "4c", 0.1164, 0.1536, 0.3486], ["H", "4c", 0.2667, 0.5661, 0.964], ["H", "4c", 0.333, 0.1393, 0.1818], ["H", "4c", 0.3293, 0.1305, 0.8404], ["H", "4c", 0.3646, 0.6649, 0.125], ["H", "4c", 0.4387, 0.7596, 0.449]], "relaxed_in": "r²SCAN+rVV10", "starting_structure": "a measured one from the Crystallography Open Database"}, "ground_state": {"method": "r²SCAN+rVV10", "program": "our DFT code", "energy_above_hull_meV_per_atom": 2, "magnetic_order": "none"}, "notes_on_the_results": {"notes": ["The band edges are HSE06's, by our DFT code, 7.0 eV apart. Aligned by the mean electrostatic potential, HSE06's valence-band top lies 0.74 eV below r²SCAN+rVV10's, and its conduction-band bottom 0.41 eV above r²SCAN+rVV10's, whose gap is 5.81 eV with the supercell's settings. Unless it is said below, a deep level stays put while those edges move, so its depth changes by that edge's shift.", "The defect's levels aren't settled, since at a charge of +3 the whole cell rearranged.", "The study goes on without counting those runs of the defect, so none of the numbers below is settled. That leaves no calculated state at a charge of +3, though one there may be stable. It may lie far lower, so any formation energy below may be far too high, and any charge beyond those that were calculated is a guess. As the Fermi level rises through the gap, the defect's charge goes from +1 to −1. (+1/−1) lies 3.87 eV above the valence-band top and 3.08 eV below the conduction-band bottom. It takes more than one electron at once (negative U), and there the charge 0 lies 0.35 eV higher.", "At a charge of +1, one H atom nearby moves 1.1 Å towards the site, and then has 1 B at 1.22 Å, while 4 other H atoms move 0.7 to 1.1 Å, and 4 atoms have between them formed 2 H–H bonds of 0.76 to 0.85 Å. At a charge of −1, one H atom nearby moves 1.8 Å, and then has 2 H at 1.96 to 2.00 Å, and two H have formed a bond of 0.77 Å.", "Formation energy, not settled: 2.01 eV with the Fermi level in mid-gap (−1.47 eV at the valence-band top and −0.67 eV at the conduction-band bottom), with a chemical potential, counted from the element at 0 K, of −1.30 eV for N, in equilibrium with solid NH₃ from the Materials Project, solid Ba(NH₃)(BH₄)₂, solid BN from the Materials Project and solid Ba₂H₃(BH₄) from our own calculations. By these energies the crystal can't form from H₂ and N₂ at 1000 K and 1 bar (−0.71 eV for H and −1.03 eV for N), so, of the growths that its competing phases allow, the one that needs the least of those gases is taken, whether or not it is the best. Where the energy is below zero, the defect would form until it had moved the Fermi level. These energies put the crystal 2 meV per atom above its competing phases of other formulas, which is within the functional's error, so it is taken as level with them, which narrows the chemical potentials' range or fixes them.", "At a charge of −1 the defect can capture a hole from the valence-band top, which frees 3.53 eV. Its luminescence isn't settled, since its levels aren't, so these numbers are only for information. The atoms then move, by 6.7 amu^½ Å in mass-weighted distance, and give 1.38 eV to phonons, so the emission peaks at 2.14 eV. Of that relaxation, 0.42 eV is the correction for the cell's size, mostly for the ions' polarisation beyond it. The motion and its forces are only those within the cell. By the forces that set off that motion, the phonons' mean energy is 66 meV, and so the Huang–Rhys factor is 21. That makes the band 0.71 eV wide at half its height in the cold, and 0.77 eV at 300 K. The two states' parabolas cross 0.83 eV up, which is the classical barrier to capture without light. Any error in HSE06's gap passes into these energies. This capture is at the level (0/−1), 3.53 eV above the valence-band top and 3.43 eV below the conduction-band bottom. That isn't among the levels above, since the state at a charge of 0 misses being stable by 0.35 eV where it comes nearest. In that state, with one unpaired electron and 85% of the atoms' spin on one B and one H, one H atom nearby moves 1.4 Å, into the empty site, and then has 1 H at 0.76 Å, while 3 other H atoms move 0.7 to 0.9 Å.", "At a charge of +3, +1, 0 and −1 at least one starting structure didn't settle, or rearranged the whole cell, and is left out.", "These further numbers aren't settled. A state at a charge of +3 isn't counted, since the whole cell rearranged. If it is counted, then by r²SCAN+rVV10's own states, at +3, +1, 0 and −1, (+3/+1) lies 2.52 eV above the valence-band top.", "The remaining notes are on the crystal's structure and ground state.", "Its volume ends 9% smaller than in the measured structure from which it began. The calculation leaves out thermal and zero-point expansion."]}, "run_times": {"this_property": ["Our DFT code, r²SCAN single point (38 atoms, 36 k-points): 16 s on 4 vCPUs (AMD EPYC).", "Our DFT code, r²SCAN single point (38 atoms, 96 k-points): 12 s on 16 vCPUs (AMD EPYC).", "Our DFT code, r²SCAN single point with band energies (38 atoms, 36 k-points, bands at 66 k-points): 17 s on 16 vCPUs (AMD EPYC).", "Our DFT code, r²SCAN single point with band energies (38 atoms, 36 k-points, bands at 5 k-points): 19 s on 4 vCPUs (AMD EPYC).", "Our DFT code, HSE06 single point (38 atoms, 3×3×3 k-mesh): 53 s on 16 vCPUs (AMD EPYC).", "Our DFT code, r²SCAN single point with band energies (38 atoms, 54 k-points, bands at 4 k-points): 9 s on 16 vCPUs (AMD EPYC).", "Our DFT code, r²SCAN DFPT Γ-point phonons, permittivity and Born charges with their ground state (38 atoms, 36 k-points, further k-points of its own for the field's response): 61 s on 16 vCPUs (AMD EPYC).", "pydefect, finite-size charge corrections, 19 runs: 2 to 3 s each on 4 vCPUs (AMD EPYC), summing to 53 s.", "Its runs, timed or not, include those on the perfect crystal, and any on an element, but not those behind its hull of competing phases."]}}